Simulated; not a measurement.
{"formula": "Rb3Y2ScS6", "space_group": "C2/m", "property": "spin–orbit splittings at the band edges", "method": {"name": "r²SCAN with spin–orbit coupling", "program": "dft", "known_error": "In our tests on 11 semiconductors with no atom heavier than tellurium, r²SCAN's split-off energies were typically 5% under the measured ones (in Carrier and Wei, arXiv:cond-mat/0403409), while its gaps are usually too narrow, and its spin splittings have had only one test against measurement (Sakano et al., arXiv:1205.3005)."}, "notes": ["The bands, and so the gap, were made self-consistent with spin–orbit coupling, with no atom moved.", "The crystal has an inversion, which with time reversal keeps every level twofold, so no band's spins are split.", "Coordinates of k are in the reciprocal axes of the conventional cell.", "The remaining notes are on the crystal's structure and ground state.", "The gap in r²SCAN+rVV10 is typically 20 to 30% too narrow, by our tests."], "structure": {"cell": {"a": 6.886, "b": 11.926, "c": 7.933, "beta": 106.84}, "sites": [["Rb", "2a", 0, 0, 0], ["Rb", "4g", 0, 0.3309, 0], ["Y", "4h", 0, 0.1665, 0.5], ["Sc", "2d", 0, 0.5, 0.5], ["S", "4i", 0.2428, 0, 0.6914], ["S", "8j", 0.224, 0.3395, 0.6903]], "relaxed_in": "r²SCAN+rVV10", "starting_structure": "a calculated one from the Alexandria database"}, "values": {"r²SCAN_gap_without_the_coupling_eV": 2.47, "r²SCAN_gap_with_the_coupling_eV": 2.44, "valence_top_at": "Γ", "conduction_bottom_at": "zone-boundary point k = (0, 1, 0)", "valence_spin_splitting_meV": 0, "valence_spin_splitting_coefficient_α_eV_Å": 0, "conduction_spin_splitting_meV": 0, "conduction_spin_splitting_coefficient_α_eV_Å": 0}, "ground_state": {"method": "r²SCAN+rVV10", "program": "dft", "energy_above_hull_meV_per_atom": 8, "magnetic_order": "none"}, "notes_on_the_results": {"notes": ["Without the coupling, the valence edge at Γ has three levels within 274 meV. With it, the second pair of levels there lies 62 meV lower than the first, and the third 317 meV lower. The closest fit to one threefold level has a split-off energy of 106 meV. That doesn't count as a value, since unrelated levels can fit an energy so far under their spread by chance.", "Without the coupling, the conduction edge isn't a threefold level that lies clear of the other bands, so it gets no split-off energy."]}, "run_times": {"this_property": ["r²SCAN single point (12 atoms, 30 k-points): 18 s on 4 vCPUs (Intel Xeon).", "r²SCAN single point (12 atoms, 160 k-points): 4 s on 16 vCPUs (AMD EPYC).", "r²SCAN single point with band energies (12 atoms, 30 k-points, bands at 76 k-points): 11 s on 16 vCPUs (Intel Xeon).", "r²SCAN single point with band energies, 2 runs (12 atoms, 30 k-points): 13 s (bands at 18 k-points) and 13 s (bands at 27 k-points) on 4 vCPUs (Intel Xeon).", "r²SCAN+SOC single point with band energies (12 atoms, 30 k-points, with a search for the band edges over many further k-points): 23 s on 16 vCPUs (Intel Xeon).", "Together these used 13 vCPU-minutes."]}}